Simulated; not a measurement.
{"formula": "Ba6AgO2", "space_group": "C2/c", "property": "Bader charges", "method": {"name": "r²SCAN+rVV10, with Bader's analysis of the density", "program": "our DFT code", "known_error": "In our tests on over 100 crystals, our DFT code's and VASP's mean charges of an element differed by 0.01 e in the median, and by about 0.3 e at most, in perchlorates, where our DFT code's match a calculation with all the electrons."}, "notes": ["Sites are numbered by element in the order of the structure's list, and are given only where an element's atoms differ by 0.05 e or more.", "A range is over the atoms of one site, which the magnetic order or its distortion makes unlike.", "A Bader charge is not an oxidation state: in a salt it's usually smaller, and in an alloy it also counts how the atoms share the space.", "Our own script averages the atoms' charges, and gives any maximum of the density on a bond between two like atoms of a non-metal or metalloid to those atoms.", "Electrons between the atoms, as in an electride, count as an atom's unless the density has a maximum there.", "The remaining notes are on the crystal's structure and ground state.", "r²SCAN+rVV10 can give a metal moments that are too large, or that the real one lacks, and can choose the wrong order."], "caution": "The crystal's structure or ground state is in some doubt; see the notes after the results.", "structure": {"cell": {"a": 15.276, "b": 14.128, "c": 7.7, "beta": 104.53}, "sites": [["Ba", "8f", 0.1236, 0.2202, 0.1203], ["Ba", "8f", 0.1307, 0.4116, 0.6608], ["Ba", "8f", 0.153, 0.0618, 0.5739], ["Ag", "4e", 0, 0.3992, 0.25], ["O", "8f", 0.2022, 0.0793, 0.2798]], "relaxed_in": "r²SCAN+rVV10", "starting_structure": "a calculated one from the Alexandria database"}, "values": {"mean_charges_e": {"Ba": 0.8, "Ag": -1.77, "O": -1.5}, "charges_of_unlike_sites_e": {"Ba1": {"from": 0.57, "to": 0.63}, "Ba2": 0.93, "Ba3": 0.85, "Ag": {"from": -1.8, "to": -1.74}}, "mean_basin_volumes_Å3": {"Ba": 50.3, "Ag": 60.2, "O": 20.1}}, "ground_state": {"method": "r²SCAN+rVV10", "program": "our DFT code", "energy_above_hull_meV_per_atom": 55, "magnetic_order": "ferromagnetic", "kind_of_order_is_decided_in_this_method": false}, "notes_on_the_results": {"notes": ["The remaining notes are on the crystal's structure and ground state.", "The magnetic order is undecided, since a rougher run with opposed spins, which are slight within the atomic spheres, ended near or below parallel spins and wasn't followed up.", "A distortion to a lower symmetry shifts atoms by up to 0.02 Å, which is averaged out in the structure that is given."]}, "run_times": {"this_property": ["Our DFT code, r²SCAN+rVV10 single point with Bader charges, 2 runs (18 atoms, 147 k-points, spin-polarised): 50 to 56 min each on 16 vCPUs (AMD EPYC)."]}}